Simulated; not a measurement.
{"formula": "ZnIn2Se2S2", "space_group": "P1", "property": "point defect", "of": {"defect": "S vacancy", "site": ["S", "1a", 0.6189, 0.0925, 0.7507]}, "method": {"name": "DD-RSH-CAM supercell at one k-point, with the atoms held where r²SCAN+rVV10 left them after a search in PBEsol, and corrected for its size", "program": "VASP 6.6.1, with our DFT code for the band gap and the permittivities, and pydefect 0.10.1 for the correction", "known_error": "Seven anion vacancies' levels were 0.2 eV from measured ones on average."}, "notes": ["Charges from +2 to −2 were calculated, in a supercell of 49 atoms whose images lie 10.5 Å apart. There, at one mean-value k-point, away from Γ, VASP relaxed 14 defect structures with PBEsol, and then, with r²SCAN+rVV10, the best at each charge that the defect held. A relaxation stops, often at its first step in the second functional, once it is predicted to gain under 4 meV more in the first or 8 meV in the second, and that gain is counted. One that runs out of steps may have up to 50 meV left. The size correction (after Kumagai and Oba) uses a static permittivity of 9.3 to 10.2 by axis. Of two sites it is on the one that is lowest at a charge of +2, by 0.01 eV in PBEsol. Its other charges were started only there, and on another site its levels may differ.", "The remaining notes are on the crystal's structure and ground state.", "The gap in r²SCAN+rVV10 is typically 20 to 30% too narrow, by our tests."], "values": {"host_band_gap_eV": 2.62, "stable_charges": [2, 0], "transition_levels": [{"charges": "+2/0", "above_valence_band_eV": 0.99, "below_conduction_band_eV": 1.63}]}, "structure": {"cell": {"a": 5.554, "b": 5.603, "c": 6.878, "alpha": 113.34, "beta": 113.83, "gamma": 89.97}, "sites": [["Zn", "1a", 0, 0, 0], ["In", "1a", 0.5019, 0.4864, 0.0034], ["In", "1a", 0.7421, 0.2404, 0.5018], ["Se", "1a", 0.1322, 0.6447, 0.7328], ["Se", "1a", 0.9236, 0.8591, 0.2698], ["S", "1a", 0.3499, 0.3689, 0.2528], ["S", "1a", 0.6189, 0.0925, 0.7507]], "relaxed_in": "r²SCAN+rVV10", "starting_structure": "a calculated one from the Open Quantum Materials Database"}, "ground_state": {"method": "r²SCAN+rVV10", "program": "our DFT code", "energy_above_hull_meV_per_atom": 18, "magnetic_order": "none"}, "notes_on_the_results": {"notes": ["VASP then ran DD-RSH-CAM on five of the defect's structures and on the perfect cell, with the atoms held. Those are the states that were stable in r²SCAN or might become so, and the hybrid hasn't tested any other charge. The valence-band top is the perfect cell's highest level, moved by r²SCAN's step from its k-point to the true top, and the gap of 2.6 eV is DD-RSH-CAM's by our DFT code. DD-RSH-CAM's share of exact exchange falls from 100% at short range to 16% at long range, which is the inverse of the crystal's electronic permittivity, and is half way between at 0.4 Å.", "As the Fermi level rises through the gap, the defect's charge goes from +2 to 0. (+2/0) lies 0.99 eV above the valence-band top and 1.63 eV below the conduction-band bottom. It takes more than one electron at once (negative U), and there the charge +1 lies 0.43 eV higher. No negative state was found to be stable in the gap (though the crossing (0/−1) lies only 0.13 eV inside the conduction band).", "Counting from the valence-band top, the study from r²SCAN+rVV10's energies, in HSE06's gap of 2.2 eV, has (+2/0) at 0.55 eV. That puts (+2/0) 1.64 eV below HSE06's conduction-band bottom.", "At a charge of +2, its nearest Zn (at first 2.34 Å away) moves about 0.7 Å outwards, and its 2 nearest In (at first 2.48 Å away) move about 0.7 Å outwards. At a charge of 0, its nearest Zn (at first 2.34 Å away) moves about 0.6 Å outwards, and its 2 nearest In (at first 2.48 Å away) move about 0.45 Å inwards."]}, "run_times": {"this_property": ["Our DFT code, r²SCAN DFPT permittivity and Born charges with their ground state (7 atoms, 96 k-points, 294-point k-mesh for the density and further k-points of its own for the field's response): 67 s on 16 vCPUs (AMD EPYC).", "Our DFT code, RPA@r²SCAN dielectric matrix at one q-point with its ground state (7 atoms, 4 k-points, 736 empty bands, 150 eV screening cutoff): 31 s on 16 vCPUs (Intel Xeon).", "Our DFT code, DD-RSH-CAM single point (7 atoms, 4×4×4 k-mesh): 70 s on 16 vCPUs (Intel Xeon).", "Our DFT code, r²SCAN single point (7 atoms, 4×4×4 k-mesh): 13 s on 4 vCPUs (AMD EPYC).", "Our DFT code, r²SCAN single point (7 atoms, 294 k-points): 16 s on 16 vCPUs (AMD EPYC).", "Our DFT code, r²SCAN single point with band energies (7 atoms, 4×4×4 k-mesh, bands at 202 k-points): 14 s on 16 vCPUs (AMD EPYC).", "Our DFT code, r²SCAN single point with band energies (7 atoms, 4×4×4 k-mesh, bands at 7 k-points): 12 s on 4 vCPUs (AMD EPYC).", "Our DFT code, HSE06 single point (7 atoms, 4×4×4 k-mesh): 50 s on 16 vCPUs (AMD EPYC).", "Our DFT code, r²SCAN single point with band energies (7 atoms, 150 k-points, bands at 4 k-points): 27 s on 4 vCPUs (Intel Xeon).", "Our DFT code, r²SCAN DFPT Γ-point phonons, permittivity and Born charges with their ground state (7 atoms, 96 k-points, 294-point k-mesh for the density and further k-points of its own for the field's response): 85 s on 16 vCPUs (AMD EPYC).", "pydefect, finite-size charge corrections, 19 runs: 2 to 3 s each on 4 vCPUs, summing to 42 s.", "Its runs, timed or not, include those on the perfect crystal, and the semilocal search for the defect's structures."]}}